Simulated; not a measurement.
{"formula": "Na2Fe(SO4)F3", "space_group": "P2_1/m", "property": "band gap", "method": {"name": "HSE06, without phonons or spin–orbit coupling", "program": "dft", "known_error": "In our tests on 44 magnetic insulators of 3d metals, HSE06 missed the measured gap, mostly an edge of absorption, by 0.7 eV on average, and was usually too wide."}, "notes": ["HSE06's band edges were sought on its k-mesh, at points where the ground state's bands lie at or near their edges, and where its own levels pointed to a narrower gap. So a place that symmetry doesn't fix is usually taken from those bands, and is only rough.", "Excitations within a partly filled d shell can absorb light far below this gap.", "Coordinates of k are in the reciprocal axes of the conventional cell.", "The remaining notes are on the crystal's structure and ground state.", "r²SCAN+U can choose the wrong magnetic order, or give one to a crystal that really has none."], "values": {"band_gap_eV": 3.85, "gap_type": "indirect, but nearly direct", "valence_top_at": "Γ", "conduction_bottom_at": "zone-boundary point k = (0, 0.5, 0)", "least_direct_gap_eV": 3.88, "least_direct_gap_at": "near k = (0.02, 0.21, −0.11)", "sizes_of_the_largest_moments_within_atomic_spheres_μB": {"Fe": 4.07, "F": 0.1}}, "structure": {"cell": {"a": 5.665, "b": 7.385, "c": 6.907, "beta": 110.18}, "sites": [["Na", "2a", 0, 0, 0], ["Na", "2e", 0.0632, 0.25, 0.5921], ["Fe", "2d", 0.5, 0, 0.5], ["S", "2e", 0.5362, 0.25, 0.1191], ["O", "2e", 0.2745, 0.25, 0.9772], ["O", "2e", 0.7225, 0.25, 0.0181], ["O", "4f", 0.4204, 0.5858, 0.7442], ["F", "2e", 0.4556, 0.25, 0.5764], ["F", "4f", 0.147, 0.5063, 0.3496]], "relaxed_in": "r²SCAN+U (U = 2.5 eV on Fe)", "starting_structure": "a calculated one from the Materials Project"}, "ground_state": {"method": "r²SCAN+U", "program": "dft", "energy_above_hull_meV_per_atom": 3, "band_gap_eV": 2.68, "magnetic_order": "antiferromagnetic"}, "run_times": {"this_property": ["HSE06 single point with band energies (22 atoms, 24 k-points, bands at 6 k-points, spin-polarised): 63 s on 16 vCPUs (AMD EPYC)."]}}